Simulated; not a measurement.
{"formula": "CaZr2F11", "space_group": "Ibam", "property": "magnetic ground state among collinear orders", "method": {"name": "r²SCAN", "program": "dft", "known_error": "On oxides and halides that come out as metals without a U in our tests, it told rightly whether a magnet has a net moment or is an antiferromagnet in 25 of 44, and gave moments to 32 of 38 that have no magnetic order. Its competing phases and elements may have used any of our builds. Put on one zero, their energies agreed within 0.13 meV per atom in nine of ten, but about one magnetic run in fifty ended in another state."}, "notes": ["The moments are spins alone, and a site's is that within a sphere whose radius is about 0.4 of its atom's shortest bond.", "A label such as F1 counts that element's sites, in the structure's order.", "r²SCAN can give a metal moments that are too large, or that the real one lacks, and can choose the wrong order."], "caution": "Some of these results are doubtful; see the notes after them.", "structure": {"cell": {"a": 7.83, "b": 10.101, "c": 10.684}, "sites": [["Ca", "4a", 0, 0, 0.25], ["Zr", "8j", 0.137, 0.3197, 0], ["F", "4d", 0.5, 0, 0], ["F", "8j", 0.1268, 0.7172, 0], ["F", "16k", 0.1036, 0.182, 0.1365], ["F", "16k", 0.2347, 0.0788, 0.3676]], "relaxed_in": "r²SCAN", "starting_structure": "a calculated one from the Alexandria database"}, "values": {"magnetic_order": "ferromagnetic", "kind_of_order_is_decided_in_this_method": false, "net_moment_μB_per_formula_unit": 1.0, "magnetisation_T": 0.055, "site_moments_μB": {"F1": 0.07, "F2": 0.08, "F3": 0.12, "F4": 0.08}, "spin_polarisation_at_fermi_level_percent": -100, "whole_band_gap_of_the_insulating_spin_eV": 7.03, "list_of_orders": [{"order": "parallel spins", "energy_meV_per_magnetic_atom": 0}, {"order": "no moments", "energy_meV_per_magnetic_atom": 6.5}]}, "ground_state": {"method": "r²SCAN", "program": "dft", "energy_above_hull_meV_per_atom": 98}, "notes_on_the_results": {"notes": ["By their coarse meshes of k-points, the list's energies can be several meV off.", "The polarisation is averaged over about 0.1 eV, and is negative since it favours the minority spin.", "The magnetic order is undecided, since a rougher run with opposed spins, which are slight within the atomic spheres, ended near or below parallel spins and wasn't followed up. The values are for the lowest of the other states.", "No state is clearly lower than this one, of those found from seven collinear starts. The list's distances and energies, per F, are from rougher runs with fewer k-points, on the structure relaxed from parallel spins. With the two compared states relaxed and with the full k-points, the best other state lies 6.4 meV per F higher. One rougher run, whose opposed spins are slight within the atomic spheres, ended 2.0 meV per F above parallel spins, and isn't counted among the other states. So parallel spins may lead by less or not at all.", "The ground state's Fermi level lies about 0.1 eV below a gap of about 6.6 eV, with 2 holes between them for every 28 atoms. It is a half-metal, with its gap in the majority spin. The crystal's carriers and moments are those of holes in its anions' p bands. A functional without exact exchange spreads such holes too far, and so can a hybrid on the same symmetric structure. A real crystal would probably trap them, on single anions or in bonds between two, and not be a magnetic metal."]}}